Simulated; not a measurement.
{"step": "H2* → 2 H*", "covered_by": "(Cp)*, 4 in the cell, or 2.5 a nm²", "abbreviations": {"Cp": "cyclopentadienyl, C5H5"}, "face": "Rh(111)", "about": "Part of a network of reactions for the thermal atomic layer deposition of Rh on itself. The slab was cut from the crystal at rev-vdW-DF2's lattice (a = 3.811 Å), and is 6.6 Å thick, with its lowest 50% of atoms held. In rev-vdW-DF2's tests of this slab with Cl, CO and an adatom, a finer k-mesh than the energies' moved an energy of adsorption by up to 0.01 eV (0.6%), a wider cell (where the site was the same) by 0.04 eV (2.1%), and more held layers by 0.06 eV (3.0%), where the percentages are of those energies' mean size. The clean slab has no moment in rev-vdW-DF2, but r²SCAN+rVV10 has a magnetic state that is 3 meV an atom lower, which isn't used.", "method": "Plane-wave PAW DFT in our DFT code. rev-vdW-DF2 made the structures and vibrations, from starts that learned potentials proposed, and r²SCAN+rVV10, optB88-vdW and RPBE are single points on those structures. optB88-vdW is close kin to rev-vdW-DF2, so their agreement shows little. RPBE has no dispersion, so it binds large fragments too weakly, to the slab and to each other. A star marks what is adsorbed. Energies are electronic, with no zero-point energy unless they say so. PET-MAD ran with D3 dispersion. The slab is Rh100, with its lowest 50 atoms held, in a cell of 1.57 nm² by 22.5 Å, with a dipole correction. Its k-mesh is 2×2 shifted for structures and 3×3 for energies, which are extrapolated from a Gaussian smearing of 0.2 eV. Each energy had a search for lower electronic states. rev-vdW-DF2's also tested for a magnet, and the other methods have spin only where it found one. In a bond or a structure the slab's atoms are marked (s) and the layer's (l), and z is from the slab's highest atom under the layer alone. Atoms count as bonded within 1.22 times the sum of their covalent radii plus 0.1 Å, and hollows of different stacking aren't told apart. Wavenumbers are with the slab held still, so by the reduced mass the stretch of a bond to one of its atoms is too low, by up to about half where that atom is much the lighter. The layer is held still too, so the stretch of a heavy atom's bond to one of its light atoms can be several times too low. The layer's copies are spectators, and whatever the equation names is added to them. Every structure has that same count, which stay whole on the slab but are arranged anew, and its energy is taken against the layer alone, as its own search arranged it, which needn't be the lowest way. What is added can squeeze the spectators into the rest of a small cell, which can cost more than on a wide face at this coverage. Only a metal atom that is added, bare or in a complex, may bond to spectators, and not if one of its ligands is their like. Any other bond to one counts as another species, and so as another step. Whether such a layer would form, or last at a process's temperature, isn't tested here. Each reactant and product is at its lowest found, in a cell of its own with the whole layer. But H2* was sought by landing the free molecule, so a lower form may lie behind a barrier. A path may pass through such a form, and the values still count from the given one.", "the_layer_alone_in_rev-vdW-DF2": {"copies_by_their_bonds": {"C to 1 Rh (×5)": 4}}, "search": "The learned potential PET-MAD began 18 scans and 40 guesses with the bonds half made, tried tops in 64 further arrangements of the spectators, and refined the lowest. DFT tried 4 of its lowest paths, and a lower one may exist. Moves between sites, of the spectators too, are taken to be faster than the step.", "known_errors": ["Against 15 barriers of small molecules on Ru, Rh, Ir and NiAl, derived from measurements (three are those of functionals that match molecular beams, one of them RPBE), the mean absolute error was 0.41 eV (46% of the mean size) in rev-vdW-DF2, 0.50 (55%) in r²SCAN+rVV10, 0.35 (39%) in optB88-vdW and 0.16 (18%) in RPBE. On average rev-vdW-DF2 put the 7 from the gas 0.56 eV (77%) too low, the 5 splittings on the surface 0.29 eV (31%) too low and the 3 recombinations 0.28 eV (22%) too high. In rev-vdW-DF2, 29 differences between them of over 0.2 eV (0.87 on average) were 58% off, and 86% had the right sign. So rev-vdW-DF2 missed our pass mark (0.2 eV and 25%, with differences under 50% off and 85% right in sign). RPBE met it. Trends between faces are barely tested. No measured case had a halogen, a precursor or a large ligand, or was on Mo or a silicide.", "That check is of clean faces. Among spectators only two values were checked, water's binding among O on Ru and CO's barrier to burning among O on Rh (with 0.44 of a layer, against the measured 0.5), and the mean absolute error was 0.18 eV (20% of the mean size) in rev-vdW-DF2, 0.33 (37%) in r²SCAN+rVV10, 0.18 (21%) in optB88-vdW and 0.27 (30%) in RPBE. These are too few for a pass.", "A lower arrangement may exist. A fragment that is no step's reactant has seldom had such a start.", "Of 161 random states and tops on covered faces, a search twice as long from another seed found one lower by over 0.1 eV for 29 (18%), by 1.12 eV at most, and only a higher one for 25. It found one for 1 of the 2 that had none.", "In 14 random cases with no spin in the narrower cells, VASP's r²SCAN+rVV10 gave the saddles' heights over their two ends within 0.008 eV of this program's on average (1.0% of their mean size), and 0.04 eV at worst."], "outcome": "The top is a saddle that was converged on DFT's forces, with a negative curvature along its mode. DFT relaxations from its two sides gave the structures before and after it. Those could stop at 0.05 eV/Å, so either may be a shelf and no true minimum.", "top_above_the_reactants_eV": {"covered": {"rev-vdW-DF2": -0.02, "r²SCAN+rVV10": -0.01, "optB88-vdW": -0.02, "RPBE": -0.05, "range": "0.04 eV, of values near zero (0.01 eV without RPBE)"}, "clean": {"rev-vdW-DF2": 0.02, "r²SCAN+rVV10": 0.01, "optB88-vdW": 0.04, "RPBE": 0.03}}, "top_above_the_free_molecule_eV": {"covered": {"rev-vdW-DF2": -0.24, "r²SCAN+rVV10": -0.42, "optB88-vdW": -0.15, "RPBE": 0.07, "range": "0.49 eV, 223% of their mean size (0.27 eV without RPBE)", "signs": "differ, but only by RPBE's"}, "clean": {"rev-vdW-DF2": -0.45, "r²SCAN+rVV10": -0.64, "optB88-vdW": -0.35, "RPBE": -0.19}}, "top_above_the_products_eV": {"covered": {"rev-vdW-DF2": 0.67, "r²SCAN+rVV10": 0.72, "optB88-vdW": 0.63, "RPBE": 0.6, "range": "0.12 eV, 18% of their mean size (0.09 eV without RPBE)"}, "clean": {"rev-vdW-DF2": 0.59, "r²SCAN+rVV10": 0.63, "optB88-vdW": 0.57, "RPBE": 0.55}}, "reaction_energy_eV": {"covered": {"rev-vdW-DF2": -0.69, "r²SCAN+rVV10": -0.73, "optB88-vdW": -0.65, "RPBE": -0.65, "range": "0.08 eV, 12% of their mean size (0.08 eV without RPBE)", "signs": "agree"}, "clean": {"rev-vdW-DF2": -0.57, "r²SCAN+rVV10": -0.62, "optB88-vdW": -0.53, "RPBE": -0.53}}, "rise_of_the_top_from_the_clean_face_eV": {"rev-vdW-DF2": 0.2, "r²SCAN+rVV10": 0.22, "optB88-vdW": 0.2, "RPBE": 0.26, "range": "0.06 eV, 27% of their mean size (0.02 eV without RPBE)", "signs": "agree"}, "entrance": "PET-MAD pressed the molecule through the layer onto the slab and lifted it off in several ways, and DFT relaxed only the highest point of the lowest one or two, with the height of its centre held and springs that keep its bonds from stretching far, which can raise it. A point whose layer then moved by over 0.8 Å is passed over, so the easiest way in may be lower. It lay 4.3 Å from the slab, and at -0.05 eV against the free molecule in rev-vdW-DF2. So no clear barrier over the gas was seen, but the potential may hide one further in.", "rates": {"about": "By transition-state theory, at kT/h over the highest in free energy of the top and the two sides, with no tunnelling, diffusion or count of equivalent paths. Where two fragments meet, a constant is per site, and is to be multiplied by both coverages. The adsorbate's atoms vibrate harmonically on a rigid slab, with imaginary modes and those under 50 cm⁻¹ raised to that, which understates the entropy of what is loosely bound. They leave out the layer's own vibrations and the entropy of its arrangements.", "°C": [200, 300, 400], "forward": "In every method its free energy only falls, so it's at the theory's ceiling of kT/h, about 1e13 per s.", "backward": {"rev-vdW-DF2_zero_point_change_to_the_top_eV": -0.03, "rev-vdW-DF2_prefactor_over_the_top_at_300_°C_per_s": "3.4e+13", "log10_rate_constant_per_s": {"rev-vdW-DF2": [6.2, 7.6, 8.6], "r²SCAN+rVV10": [5.7, 7.2, 8.3], "optB88-vdW": [6.5, 7.9, 8.9], "RPBE": [6.5, 7.9, 8.9], "range": [0.8, 0.7, 0.6], "range_without_RPBE": [0.8, 0.7, 0.6]}}, "from_the_gas": {"about": "Of an ideal gas that is trapped at every collision, and then either leaves or takes this step, on 15 sites a nm². It assumes a free way to where the path begins, which may be a ready hole in the layer, so the real chance may be orders of magnitude lower.", "collisions_per_site_and_s_at_10_Pa": [57000.0, 52000.0, 48000.0], "log10_chance_per_collision_if_the_way_in_is_free": {"rev-vdW-DF2": [-0.1, -0.2, -0.2], "r²SCAN+rVV10": [0.0, 0.0, 0.0], "optB88-vdW": [-0.5, -0.6, -0.6], "RPBE": [-3.1, -2.7, -2.4], "range": [3.1, 2.7, 2.4], "range_without_RPBE": [0.5, 0.6, 0.6]}}}, "in_rev-vdW-DF2": {"apart": {"H2*": "H to 1 Rh (×2)", "H*": "H to 3 Rh"}, "along_the_path": {"before": {"eV_against_the_top_on_the_structures_mesh": 0.0, "parting_H1–H2_Å": 0.98, "bonded": "H to 1 Rh (×2)"}, "top": {"eV_against_the_top_on_the_structures_mesh": 0.0, "parting_H1–H2_Å": 1.05, "bonded": "H to 1 Rh (×2)"}, "after": {"eV_against_the_top_on_the_structures_mesh": -0.63, "parting_H1–H2_Å": 3.1, "bonded": "H to 3 Rh (×2)"}}, "at_the_top": {"bonds_to_the_slab_Å": {"H1–Rh(s)": [1.64], "H2–Rh(s)": [1.64]}, "bader_charge_e": -0.04, "bader_charges_e": {"H1": -0.03, "H2": -0.01}, "work_function_eV": {"the_layer_alone": 3.81, "with_it": 3.77}, "wavenumbers_cm-1": "378i 202 406 453 1869 1959", "to_the_nearest_spectators_Å": ["H1–H(l) 2.32", "H2–H(l) 2.35", "H1–H(l) 3.17"], "structure_Å": "H1 0.00 0.00 1.51; H2 0.72 0.75 1.42; Rh(s) 0.26 0.28 -0.08; H(l) -1.78 1.24 2.32; H(l) 2.32 -0.71 2.33; H(l) -2.36 -1.93 2.37"}}, "notes": ["Some of the clean face's values are from a cell of another width.", "Where a top lies below the reactants or the products, the barrier is only the rise to the higher of those.", "In RPBE the reactant lies above the free molecule at this structure, so barriers and rates from that state mean little there."], "doubts": ["Some of these results are doubtful; see the notes after them."], "notes_on_the_results": {"doubts": ["In rev-vdW-DF2 1 of 5 starts of H2* didn't stay as they were. The lowest of those became 2 H*, 0.68 eV below the given state, which may be short-lived.", "On PET-MAD 30 of 40 starts of H2* on the clean face broke up, so it may split as it lands. Its state is only the lowest that stayed whole."]}, "run_times": ["a search for a fragment's layers with the learned potential PET-MAD (160 atoms): 1,438 s on 16 vCPUs (AMD EPYC).", "anneals by molecular dynamics, and relaxations with a learned potential, and not DFT (140 atoms): 98 s on one shared H100.", "relaxations with a learned potential, and not DFT (140 atoms): 1 s on one shared H100.", "rev-vdW-DF2 relaxation of a slab in our DFT code, 5 runs (140 atoms): 115 to 365 s each on 16 vCPUs (AMD EPYC, Intel Xeon).", "rev-vdW-DF2 single point on a slab in our DFT code, with a search for lower electronic states, 4 runs (140 to 142 atoms): 56 to 1,027 s each on 16 vCPUs (AMD EPYC).", "a search for a fragment's poses with the learned potential PET-MAD (102 atoms): 311 s on 16 vCPUs (AMD EPYC).", "a search for a step's saddles with the learned potential PET-MAD, 2 runs (102 to 142 atoms): 1,253 to 1,354 s each on 16 vCPUs (AMD EPYC, Intel Xeon).", "a search for a fragment's poses among spectators with the learned potential PET-MAD (142 atoms): 670 s on 16 vCPUs (AMD EPYC).", "rev-vdW-DF2 search for a saddle and its ends in our DFT code, with the learned potential PET-MAD choosing the steps (142 atoms): 3,506 s on 16 vCPUs (AMD EPYC).", "r²SCAN+rVV10 single point on a slab in our DFT code, with a search for lower electronic states, 2 runs (140 to 142 atoms): 452 to 621 s each on 16 vCPUs (Intel Xeon).", "optB88-vdW single point on a slab in our DFT code, with a search for lower electronic states, 2 runs (140 to 142 atoms): 92 to 133 s each on 16 vCPUs (AMD EPYC).", "RPBE single point on a slab in our DFT code, with a search for lower electronic states, 2 runs (140 to 142 atoms): 154 to 298 s each on 16 vCPUs (Intel Xeon).", "rev-vdW-DF2 force constants of an adsorbate by finite differences in our DFT code (142 atoms): 514 s on 16 vCPUs (Intel Xeon)."]}